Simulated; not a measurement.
{"defect": "Zr in place of Si", "place": "2.0 Å into the amorphous SiO₂ from interface 1, orthorhombic Hf₀.₅Zr₀.₅O₂(100) under amorphous SiO₂", "stack": "orthorhombic Hf₀.₅Zr₀.₅O₂(100) on amorphous SiO₂", "series": ["Zr on the Si site of amorphous SiO₂ in a stack of orthorhombic Hf₀.₅Zr₀.₅O₂(100) on amorphous SiO₂, by its depth at interface 1, orthorhombic Hf₀.₅Zr₀.₅O₂(100) under amorphous SiO₂"], "model": "The clean cell has 261 atoms and is 11.3 × 11.3 Å in the plane. It repeats 13 Å of orthorhombic Hf₀.₅Zr₀.₅O₂ and 13 Å of amorphous SiO₂, with no vacuum. The periodic stack has 13 Å of orthorhombic Hf₀.₅Zr₀.₅O₂(100), at its own lattice, and 13 Å of amorphous SiO₂, with two abrupt interfaces and no hydrogen. The crystal's longest axis is normal to the interfaces, so it is polarised along them, and not across them. The glass was melted and quenched between the crystal's faces, with springs to keep the crystal whole, on the learned potential NEP89, and then annealed on the learned potential PET-MAD, while a restraint kept the layers from polarising along the normal. This one was chosen from 8 that r²SCAN relaxed, by their energies, gaps, built-in fields and odd coordinations. It was made with Hf, of which Zr then replaced half, in an ordered pattern. r²SCAN aged it by keeping whichever of 252 local disturbances lowered it, and relaxed its atoms and its period. It is one model of many possible local structures.", "method": "Plane-wave PAW DFT in our DFT code, with waves that fade out about a cutoff of 510 eV and end at 561, the one k-point (¼, ¼, ¼) and 0.01 eV of Gaussian smearing. The meta-GGA r²SCAN and the screened hybrid HSE06 each relaxed all the atoms, at a fixed lattice. The learned potential PET-MAD, which knows no charge, relaxed 40 starts near this site and proposed 6 forms. Rough neutral single points, and then the relaxed states' orbitals, suggested which charges could be stable with the Fermi level between about -0.5 and 7.0 eV on HSE06's scale below. No charge past ±4 was tried, nor past ±2 in a cell that differs from the clean one only by an O atom or an added H. r²SCAN relaxed the likeliest forms, and some that were built by rule, with the charge 0 or −1. In each charge that it held, it also relaxed any new form among the lowest two that another learned potential found from those forms and 32 or more distortions. That search had two rounds, whose starts and forms are counted together, repeats included. The second had more and other distortions, and handed up to twice as many forms to r²SCAN. HSE06 relaxed the lowest of them and further starts, with the charge 0 or −1. Each charge's lowest state was then solved again, in every functional, with a free spin and a search for lower electronic states. A charge counts only if it stays at the defect. Its periodic images are removed by this study's own solution of Komsa and Pasquarello's model, with a Gaussian charge and a fitted dipole between layers of calculated permittivity, lined up at the far atoms. As a check, HSE06 relaxed each state again in a cell of twice the area, without that search. A layer's band edges are calculated apart, in the same functional on a k-mesh, and lined up by the potential at its inner atoms. They are the bulk material's, and lack a thin layer's confinement, though a monolayer's are those of the lone sheet. A crystal's have r²SCAN's shift from spin–orbit coupling, which nothing else has, and a glass's lie in the tails of its bands. No energy has vibrations or temperature.", "known_errors": "Against 10 measured levels of dangling bonds at Si and SiC under SiO₂, HSE06 was 0.58 eV off on average (28% of the gap). That failed our check, as it did no better between like cases than predicting no change. On Si its +1/0 levels were on average 0.31 eV too low (28%), and its 0/−1 levels 0.13 eV too high (12%). On SiC those of a C adatom over a second-layer C, which may not be the measured centre, were 2.01 eV too high (62%). Against 46 measured levels of main-group defects in bulk crystals, placed in the middle of such stacks' channels, HSE06 gave a value for 43, and was 0.13 eV off on average (7% of the gap). That missed our marks, but beat predicting no change between like cases. Against 24 measured levels of transition metals placed likewise, HSE06 was 0.18 eV off on average (13% of the gap). That passed our check. Against 9 measured levels in insulators, which are less surely assigned, HSE06 gave a value for 7, and was 0.54 eV off on average (8% of the insulator's calculated gap), mostly too low. That missed our marks, but beat predicting no change between like cases. Against 36 measured valence offsets at insulators, HSE06 was 0.73 eV off on average (36% of their size), mostly too low. That missed our marks, but beat predicting no change between like cases. HSE06's isotropic hyperfine couplings were a median of 22% from 9 measured ones. That missed our marks, but beat predicting no change between like cases. A 4×4 k-mesh moved r²SCAN's formation energies of seven defects by up to 0.03 eV (about 1%) in a stack on Si that is 12 Å wide, and a Si vacancy's by 0.18 eV (about 5%) in one of 11 Å. The search for forms had one round unless the method says two, and it can miss a lower one, above all in a glass. After one round, a harder search put some charge over 0.1 eV lower in r²SCAN in 18 of 70 random defects, by 0.55 eV on average (19% of those formation energies) and up to 1.3. After two, a third round did so in 8 of 50 others, by 0.47 eV on average (23% of those formation energies) and up to 1.0. A state with fewer than two unpaired electrons had our DFT code's light search for lower electronic states, and its standard one lowered none of 180 such states. In 139 defects, VASP's r²SCAN levels on the same structures differed by 0.02 eV on average (0.8% of the first layer's HSE06 gap).", "notes": ["None of the other charges that were tried gave HSE06 a deep level in that range. This cell can't show a shallow level.", "The defect may have further levels in its own layer's wider gap, since a charge whose orbital lies in the bands of orthorhombic Hf₀.₅Zr₀.₅O₂ can't be kept on it here."], "conventions": "Edges, levels and orbitals count from each functional's own valence edge of orthorhombic Hf₀.₅Zr₀.₅O₂, where that layer comes nearest to the defect. A formation energy has the Fermi level there, and exchanges atoms with hcp Zr and Si. A solid element has its r²SCAN structure, a dense k-mesh, and no spin unless it's Cr, Mn, Fe, Co or Ni. A hybrid's energy for a metal is a doubtful zero, as the program often warned there of an unstable state, and its search lowered Co and Ni by 0.1 to 0.3 eV an atom. Atoms keep their numbers in the clean stack. The near atoms' places count from the defect's centre, with z across the layers. Each is at its periodic image nearest that, so a bond may cross the cell's edge. An IAO charge is an atom's charge in our DFT code's intrinsic atomic orbitals.", "the_site_in_the_clean_stack_in_HSE06": {"atoms": [{"atom": "Si176", "bonds_angstrom": ["O 1.602", "O 1.623", "O 1.625", "O 1.639"], "bond_angles_degrees": [101.6, 106.1, 109.0, 111.0, 112.9, 115.9], "iao_charge": 1.82}]}, "band_edges_eV": {"HSE06": {"orthorhombic Hf₀.₅Zr₀.₅O₂": {"valence": 0.0, "conduction": 5.57}, "amorphous SiO₂": {"valence": -0.52, "conduction": 6.95}}, "HISS": {"orthorhombic Hf₀.₅Zr₀.₅O₂": {"valence": 0.0, "conduction": 6.44}, "amorphous SiO₂": {"valence": -0.56, "conduction": 7.98}}, "TASK": {"orthorhombic Hf₀.₅Zr₀.₅O₂": {"valence": 0.0, "conduction": 5.2}, "amorphous SiO₂": {"valence": -0.51, "conduction": 7.99}}, "r²SCAN": {"orthorhombic Hf₀.₅Zr₀.₅O₂": {"valence": 0.0, "conduction": 4.45}, "amorphous SiO₂": {"valence": -0.42, "conduction": 5.94}}, "G₀W₀ from HSE06, in the bulk crystal, on HSE06's scale, with no like correction to the defect's levels": {"known_error": "G₀W₀'s edges aren't shown to be better than the hybrids'. It has no vertex terms or vibrations, its gap of Si is 1.41 eV, or 26% over the 1.12 measured at room temperature, and a start from r²SCAN made seven crystals' gaps 6 to 15% narrower.", "orthorhombic Hf₀.₅Zr₀.₅O₂": {"valence": -0.77, "conduction": 5.62}}}, "lowest held charges as the Fermi level rises through the gap of orthorhombic Hf₀.₅Zr₀.₅O₂": {"HSE06": ["0"], "HISS": ["0"], "TASK": ["0"], "r²SCAN": ["0"]}, "charge_states": [{"charge": "0", "formation_energy_eV": {"HSE06": -1.11, "HISS": -1.13, "r²SCAN": -1.13}, "in_HSE06": {"net_spin_moment_mu_B": 0, "atoms": [{"atom": "Zr262", "bonds_angstrom": {"O138": 1.937, "O244": 1.945, "O256": 1.996, "O229": 2.051, "O137": 2.405}, "iao_charge": 1.71}], "new_bonds_angstrom": {"Hf48–O250": 2.49, "Hf49–O106": 2.39, "O137–Zr262": 2.4, "O138–Zr262": 1.94, "Si175–O229": 1.8, "O229–Zr262": 2.05, "O244–Zr262": 1.94, "O256–Zr262": 2.0}, "largest_move_of_a_host_atom_angstrom": {"within 5 Å": 0.91, "beyond": 0.38}, "included_correction_for_periodic_images_eV": 0.0, "near_atoms_angstrom": {"Zr262": [0.0, 0.0, 0.0], "O138": [0.73, -1.79, 0.13], "O244": [-1.88, -0.49, -0.06], "O256": [-0.28, 0.51, 1.91], "O229": [1.21, 1.31, -1.01], "O137": [-0.11, -0.57, -2.33], "Si186": [-1.63, 1.31, 2.27], "O235": [-1.71, 2.4, 1.02], "Si159": [0.28, -3.1, -0.66], "Si177": [-3.11, 0.08, -0.92], "O225": [-2.36, 1.12, -1.93], "Hf49": [1.59, 0.31, -2.97], "O205": [2.64, -1.51, -1.87], "O135": [-1.2, -3.28, -1.25], "Si175": [2.64, 2.39, -1.16], "O253": [-3.0, 0.44, 2.43], "O193": [2.75, 2.73, 0.48]}}, "change of HSE06's formation energy in a cell of twice the area, eV": -0.02}], "to_add_to_HSE06's_formation_energies_eV": {"with Si from amorphous SiO₂ that is in equilibrium with the element O": -8.58}, "charges_tried_and_not_held": {"HSE06": {"−1": "an electron lay in the stack's own empty states, wholly or in part"}, "r²SCAN": {"−1": "an electron lay in the stack's own empty states, wholly or in part"}}, "agreement_of_the_functionals": {"formation_energies_of_one_sign": "1 of 1"}, "run_times": ["r²SCAN relaxation in our DFT code, 6 runs (261 atoms): 148 to 927 s each on 16 vCPUs (AMD EPYC, Intel Xeon, Intel Xeon 6975P-C).", "search of the defect's forms with the learned potential PET-MAD, 2 runs (261 atoms): 320 to 361 s each on 16 vCPUs (AMD EPYC).", "r²SCAN single point with a search for lower states in our DFT code, 2 runs (261 atoms): 239 to 976 s each on 16 vCPUs (AMD EPYC, Intel Xeon).", "r²SCAN rough single points on the proposed forms in our DFT code (261 atoms): 323 s on 16 vCPUs (Intel Xeon).", "relaxations with a learned potential, and not DFT, 2 runs (261 atoms): 8 to 17 s each on one shared H100.", "HSE06 relaxation in our DFT code, 2 runs (261 atoms): 552 to 627 s each on 16 vCPUs (AMD EPYC).", "HSE06 single point with a search for lower states in our DFT code (261 atoms): 51 s on one H200.", "HSE06 relaxation in our DFT code (261 atoms): 2,429 s on 32 vCPUs (AMD EPYC).", "HSE06 single point with a search for lower states in our DFT code (261 atoms): 1,808 s on 32 vCPUs (Intel Xeon).", "HISS single point with a search for lower states in our DFT code (261 atoms): 1,249 s on 32 vCPUs (AMD EPYC).", "HISS single point with a search for lower states in our DFT code (261 atoms): 76 s on one H100.", "TASK single point with a search for lower states in our DFT code, 2 runs (261 atoms): 261 to 518 s each on 16 vCPUs (AMD EPYC, Intel Xeon 6975P-C).", "HSE06 relaxation in our DFT code (522 atoms): 51 s on one H200.", "HSE06 relaxation in our DFT code (522 atoms): 63 s on one H100."]}